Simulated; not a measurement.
{"formula": "Cs3GeAsSe5", "space_group": "P2_1/c", "property": "orbital make-up of the electronic states", "method": {"name": "r²SCAN+rVV10, with Löwdin's projections of the states", "program": "our DFT code", "known_error": "In our tests on 61 crystals, our DFT code and VASP agreed within 0.05 eV on a centre and 1 point on a share nine times in ten, but another choice of orbitals often changes a share by 10 to 60% of itself, and typically moves a centre by 0.1 eV, or by 0.3 for an early metal's d and 0.7 for a metal's p."}, "notes": ["Our DFT code projects the states on free atoms' orbitals, made orthogonal by Löwdin's method, and our own script averages over energy, so counts and shares are approximate.", "A shell's centre is the mean energy of the middle 80% of its filled states, over all its element's atoms, and its marks are the means around their 10% and 90% points. Its count includes its share of the bonds, so a formally empty shell has one too.", "Energies are from the valence-band top, and states are counted down to −17 eV. A shell may have gaps between its marks, so its centre is a mean and needn't be a level. Weight in a distant band can pull a mark far out, and the centre too.", "The shares of the highest filled and the lowest empty state are means over any states that are degenerate with them. Those within 0.3 eV can differ, since a flatter band nearby can outweigh that state.", "The rest of the states lies in shells that aren't named, such as most elements' outer s, or in no orbital, as between the atoms. Most metals' empty p shells aren't projected on, so their neighbours' counts and shares take in part of that weight.", "The empty d shell of Cs isn't projected on, so the other atoms' shares take in part of that weight.", "These states are calculated without spin–orbit coupling, which would split Cs 5p and Se 4p.", "The remaining notes are on the crystal's structure and ground state.", "The gap in r²SCAN+rVV10 is typically 20 to 30% too narrow, by our tests."], "structure": {"cell": {"a": 7.505, "b": 9.665, "c": 19.878, "beta": 103.14}, "sites": [["Cs", "4e", 0.0911, 0.1905, 0.4583], ["Cs", "4e", 0.1644, 0.0571, 0.2402], ["Cs", "4e", 0.3878, 0.7117, 0.4141], ["Ge", "4e", 0.4182, 0.71, 0.6281], ["As", "4e", 0.3316, 0.0459, 0.7024], ["Se", "4e", 0.0572, 0.1259, 0.6361], ["Se", "4e", 0.2378, 0.539, 0.5671], ["Se", "4e", 0.2829, 0.1149, 0.8183], ["Se", "4e", 0.2896, 0.7032, 0.223], ["Se", "4e", 0.4654, 0.5901, 0.0711]], "relaxed_in": "r²SCAN+rVV10", "starting_structure": "a calculated one from the Materials Project"}, "values": {"filled_shells": {"Cs 5p": {"electrons_per_atom": 6.0, "centre_eV": -7.8, "lower_mark_eV": -8.0, "upper_mark_eV": -7.6}, "Ge 4s": {"electrons_per_atom": 1.3, "centre_eV": -9.0, "lower_mark_eV": -13.6, "upper_mark_eV": -6.6}, "Ge 4p": {"electrons_per_atom": 2.3, "centre_eV": null, "lower_mark_eV": null, "upper_mark_eV": -2.0}, "As 4s": {"electrons_per_atom": 1.8, "centre_eV": -10.27, "lower_mark_eV": -14.1, "upper_mark_eV": -3.1}, "As 4p": {"electrons_per_atom": 2.9, "centre_eV": null, "lower_mark_eV": null, "upper_mark_eV": -1.5}, "Se 4p": {"electrons_per_atom": 4.7, "centre_eV": -1.48, "lower_mark_eV": -4.7, "upper_mark_eV": -0.2}}, "shares_within_0.3_eV_of_the_valence_band_top_percent": {"Se 4p": 93, "As 4p": 2, "As 4s": 2, "the rest": 4}, "shares_within_0.3_eV_of_the_conduction_band_bottom_percent": {"Se 4p": 44, "As 4p": 22, "Ge 4s": 11, "Ge 4p": 4, "As 4s": 4, "the rest": 16}, "shares_of_the_highest_filled_state_percent": {"Se 4p": 94, "As 4s": 2, "As 4p": 1, "the rest": 3}, "shares_of_the_lowest_empty_state_percent": {"Se 4p": 42, "As 4p": 20, "Ge 4s": 10, "As 4s": 4, "Ge 4p": 3, "the rest": 21}}, "ground_state": {"method": "r²SCAN+rVV10", "program": "our DFT code", "energy_above_hull_meV_per_atom": 0, "magnetic_order": "none"}, "notes_on_the_results": {"notes": ["Part of Ge 4p lies far down, among the s bands, which pull its lower mark down to −12.1 eV, and can pull its centre too, which comes out at −5.04 eV, so neither is given as a value.", "Part of As 4p lies far down, among the s bands, which pull its lower mark down to −10.4 eV, and can pull its centre too, which comes out at −3.72 eV, so neither is given as a value.", "The highest energy at which Cs 5p holds most of the states is −7.57 eV, and the next band begins 0.55 eV above that."]}, "run_times": {"this_property": ["Our DFT code, r²SCAN+rVV10 single point with density of states (40 atoms, 36 k-points, 144-point k-mesh for the density of states): 19 min on 16 vCPUs (AMD EPYC)."]}}